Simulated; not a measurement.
{"series": "Al adatoms on metals' bcc (100) faces", "what_changes": "the substrate's metal", "about": "These values are gathered from the members' own records, and the series may have further members that aren't given here. A pair of members is compared in the methods that have both. The methods disagree on it if two put it in opposite orders, each by more than any stated margin, and it's otherwise too close to tell if one is within that margin. Signs are counted likewise. A percentage is null where the mean size is within the margin. Agreement between methods doesn't show that they're right.", "quantities": [{"quantity": "barrier for hopping, in the easiest direction, in eV", "methods_and_checks": ["Plane-wave PAW in the DFT code. Sites and paths were searched on a learned potential that was corrected to each member's first method, and were converged in every semilocal one, while any hybrid's values are single points. A barrier for hopping is the highest saddle on the lowest route that was found from the adatom's lowest site to a copy of it, less that site's energy. On flat faces, mostly of metals, r²SCAN+rVV10's barriers have a median error of 26% against 87 measurements, which misses our mark of 20%."], "members": [{"member": "Fe(100)", "RPBE": 0.714, "r²SCAN+rVV10": 0.931}, {"member": "Nb(100)", "r²SCAN+rVV10": 1.216, "PBEsol": 1.149, "RPBE": 1.125}, {"member": "Mo(100)", "note": "Its own record lists a doubt.", "PBEsol": 1.289, "r²SCAN+rVV10": 1.399, "RPBE": 1.225}, {"member": "Ta(100)", "r²SCAN+rVV10": 1.439, "PBEsol": 1.352, "RPBE": 1.27}, {"member": "W(100)", "note": "Its own record lists a doubt.", "r²SCAN+rVV10": 1.421, "PBEsol": 1.398, "RPBE": 1.272}], "agreement": {"margin": 0.02, "r²SCAN+rVV10 against RPBE": {"on_each_member's_sign": {"agree": 5, "disagree": 0}, "on_each_pair's_order": {"agree": 9, "disagree": 0, "too_close_to_tell": 1}, "mean_difference": 0.16, "mean_absolute_difference_as_percent_of_the_mean_size": 14.3, "mean_absolute_difference_in_changes_between_members_as_percent_of_their_mean_size": 22.0}, "PBEsol against RPBE": {"on_each_member's_sign": {"agree": 4, "disagree": 0}, "on_each_pair's_order": {"agree": 5, "disagree": 0, "too_close_to_tell": 1}, "mean_difference": 0.074, "mean_absolute_difference_as_percent_of_the_mean_size": 6.1, "mean_absolute_difference_in_changes_between_members_as_percent_of_their_mean_size": 66.7}}}, {"quantity": "barrier for exchange with a surface atom, in eV", "methods_and_checks": ["Plane-wave PAW in the DFT code. Sites and paths were searched on a learned potential that was corrected to each member's first method, and were converged in every semilocal one, while any hybrid's values are single points. In an exchange the adatom takes a surface atom's place, and that atom becomes the adatom. On flat faces, mostly of metals, r²SCAN+rVV10's barriers have a median error of 26% against 87 measurements, which misses our mark of 20%."], "members": [{"member": "Fe(100)", "RPBE": 0.572, "r²SCAN+rVV10": 0.989}, {"member": "Nb(100)", "r²SCAN+rVV10": 1.398, "PBEsol": 1.292, "RPBE": 1.272}, {"member": "Mo(100)", "note": "Its own record lists a doubt.", "PBEsol": 1.462, "r²SCAN+rVV10": 1.591, "RPBE": 1.357}, {"member": "Ta(100)", "r²SCAN+rVV10": 1.921, "PBEsol": 1.772, "RPBE": 1.701}, {"member": "W(100)", "note": "Its own record lists a doubt.", "r²SCAN+rVV10": 2.075, "PBEsol": 1.874, "RPBE": 1.743}], "agreement": {"margin": 0.02, "r²SCAN+rVV10 against RPBE": {"on_each_member's_sign": {"agree": 5, "disagree": 0}, "on_each_pair's_order": {"agree": 10, "disagree": 0}, "mean_difference": 0.266, "mean_absolute_difference_as_percent_of_the_mean_size": 20.0, "mean_absolute_difference_in_changes_between_members_as_percent_of_their_mean_size": 25.0}, "PBEsol against RPBE": {"on_each_member's_sign": {"agree": 4, "disagree": 0}, "on_each_pair's_order": {"agree": 6, "disagree": 0}, "mean_difference": 0.0817, "mean_absolute_difference_as_percent_of_the_mean_size": 5.4, "mean_absolute_difference_in_changes_between_members_as_percent_of_their_mean_size": 20.9}}}, {"quantity": "adsorption energy, in eV", "methods_and_checks": ["Plane-wave PAW in the DFT code. Sites and paths were searched on a learned potential that was corrected to each member's first method, and were converged in every semilocal one, while any hybrid's values are single points. An adsorption energy is from the clean slab and the free atom, and is negative where the atom binds. Against 26 measured adsorption energies of metal atoms, nearly all on metals, r²SCAN+rVV10's median error is 26% (0.53 eV; always guessing the measured median gives 15%), and it binds too strongly in 21. That misses our mark of 10%."], "members": [{"member": "Fe(100)", "RPBE": -3.48, "r²SCAN+rVV10": -4.001}, {"member": "Nb(100)", "r²SCAN+rVV10": -4.537, "PBEsol": -4.541, "RPBE": -3.843}, {"member": "Mo(100)", "note": "Its own record lists a doubt.", "PBEsol": -5.109, "r²SCAN+rVV10": -5.015, "RPBE": -4.273}, {"member": "Ta(100)", "r²SCAN+rVV10": -4.537, "PBEsol": -4.477, "RPBE": -3.817}, {"member": "W(100)", "note": "Its own record lists a doubt.", "r²SCAN+rVV10": -5.253, "PBEsol": -5.184, "RPBE": -4.419}], "agreement": {"margin": 0.02, "all methods": {"on_each_member's_sign": {"agree": 5, "disagree": 0}, "on_each_pair's_order": {"agree": 9, "disagree": 0, "too_close_to_tell": 1}}, "r²SCAN+rVV10 against RPBE": {"on_each_member's_sign": {"agree": 5, "disagree": 0}, "on_each_pair's_order": {"agree": 9, "disagree": 0, "too_close_to_tell": 1}, "mean_difference": -0.702, "mean_absolute_difference_as_percent_of_the_mean_size": 17.7, "mean_absolute_difference_in_changes_between_members_as_percent_of_their_mean_size": 28.9}, "PBEsol against RPBE": {"on_each_member's_sign": {"agree": 4, "disagree": 0}, "on_each_pair's_order": {"agree": 6, "disagree": 0}, "mean_difference": -0.74, "mean_absolute_difference_as_percent_of_the_mean_size": 18.1, "mean_absolute_difference_in_changes_between_members_as_percent_of_their_mean_size": 26.6}}}]}